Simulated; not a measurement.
{"what": "the O 1s and Hf 4f XPS lines at a defect", "defect": "interstitial H", "place": "3.8 Å into the amorphous HfO₂ from interface 1, amorphous HfO₂ under amorphous SiO₂", "stack": "amorphous HfO₂ on amorphous SiO₂", "series": ["XPS lines: interstitial H beside site 189 in a stack of amorphous HfO₂ on amorphous SiO₂, and in stacks of the same bonding, by the share of Zr among Hf and Zr", "XPS lines: interstitial H in a stack of amorphous HfO₂ on amorphous SiO₂, by its depth at interface 1, amorphous HfO₂ under amorphous SiO₂"], "model": "The clean cell has 225 atoms and is 11.0 × 11.0 Å in the plane. It repeats 12 Å of amorphous HfO₂ and 12 Å of amorphous SiO₂, with no vacuum. The periodic stack has 12 Å of amorphous HfO₂ and 12 Å of amorphous SiO₂, with two abrupt interfaces and no hydrogen. Both glasses were melted and quenched together, with walls to keep their cations from mixing, on the learned potential NEP89, and then annealed on the learned potential PET-MAD, while a restraint kept the layers from polarising along the normal. This one was chosen from 12 that r²SCAN relaxed, by their energies, gaps, built-in fields and odd coordinations. r²SCAN aged it by keeping whichever of 441 local disturbances lowered it, and relaxed its atoms and its period at a fixed area. It is one model of many possible local structures.", "method": "XPS binding energies by ΔSCF in VASP 6.6.1, with plane waves to 420 eV and PAW potentials, in the screened hybrid HSE06, the meta-GGA r²SCAN and the GGA PBEsol, each self-consistent. A binding energy is the total energy with one core electron taken from one atom, less the ground state's, with the atoms held. The valence electrons relax about the hole. The hole is spherical and has no spin, and the other core electrons are frozen, so there are no multiplets, spin–orbit splittings, satellites or widths. The structures were relaxed beforehand in our DFT code's HSE06. The runs have the one k-point (¼, ¼, ¼). The electron leaves the cell, and the hole's periodic images are removed by this study's own solution of Komsa and Pasquarello's model, with the layers' calculated optical permittivities. That leaves a lone hole at its nearest interface, with the thick layer on each side going on for ever, and with any layer of under 8.5 Å between them as it is. No layer has free carriers. The defect has the lowest form that a search found near its site, from starts that were built by rule or proposed by learned potentials. It's named as it was built, and its bonds show what it became. Only a few of the added and near atoms have a hole. Most near ones were picked for a bond to an added atom or for the largest change of their potential in our DFT code, so they aren't typical. Each charge has the spin that a search for lower electronic states found in our DFT code, and keeps it with the hole. Of the charges that stayed at the defect, those given are up to three that HSE06 has lowest as the Fermi level crosses the gap of amorphous HfO₂, with the one at its top, and the neutral one of a bare O vacancy. None under −4 was tried, and those over +4 only for some impurities and added protons. The defect's own images are removed by that model too, with static permittivities, and its cell is lined up with the clean stack at the far atoms. The PAW files are H, Hf_sv_GW, O and Si_GW. VASP's warning from BRMIX comes once, as a charged cell's run starts from neutral atoms' densities, and is harmless there. Where mixing didn't settle, a run went on by direct minimisation, and any error from FEXCP is that first try's.", "known_errors": "Against measurements, this study's HSE06 values (r²SCAN's at metals) were off on average by 0.32 eV (28.4%) in 55 shifts of atoms at interfaces or defects (with the right sign in 50 of the 51 of 0.3 eV or more), 0.33 eV (12.1%) in 16 shifts between layers (with the right sign in 16 of the 16 of 0.3 eV or more) and 0.42 eV (42% of a typical shift of 1 eV) in 38 lines counted from another element's or from a metal's Fermi level. Our marks are 25% with nine right signs in ten for each of the first two groups, and 0.5 eV for the third. By those, the first misses. Without GeO₂'s values, whose miss led us to change Ge's PAW file, the first group was 0.29 eV (26.6%) off, and the first misses. 49 more measured values have no calculated one. A measured peak's assignment to a bonding is itself often inferred, and some were measured on another shell, as Ga's and Ge's 3d. Of the shifts in the first two groups, O's 12 were 0.50 eV (32.1%) off. As a test of the frozen core, HSE06's shifts between gas molecules were set against all-electron ΔSCF in PySCF: O 1s was, on average over 15 shifts, 0.02 eV (1%) off; Hf 4f was, on average over 3 shifts, 0.29 eV (21%) too large. In r²SCAN, a cell of twice the area moved six shifts in three clean stacks by up to 0.04 eV (4% of a shift of 1 eV), and a 4 × 4 mesh of k-points by up to 0.01. A shift between two layers includes this model's interface dipole. Its error can only be judged from the band offsets, which have the functional's own error too. In our DFT code's HSE06 its barrier for holes from amorphous HfO₂ into amorphous SiO₂, as a mean over its interfaces, is 0.37 eV (36%) under the median of 2 laboratories' measurements. Over this study's defects the size checks average 0.02, 0.03 and 0.07 eV at charges 0, ±1 and ±2 (about 9, 3 and 6% of the initial-state changes), though far-reaching forms have none. At ±3 and ±4, where few have one, the correction for the defect's images averages 0.4 eV (25%). No higher charge has one, so those are the least sure. ", "conventions": "A shift is positive where the binding energy is higher, and counts from a layer's mean line in the clean stack: O 1s and Hf 4f from that of the amorphous HfO₂. A mean line is that of the layer's regular inner atoms, with their mean initial state and the mean screening of up to three of them. A shift's initial-state part is that of the core's Kohn–Sham level in the ground state, and its final-state part is the rest, which comes from how the hole is screened. Each binding energy is calculated as a difference from the same line in a gas, and put on an absolute scale by the measured O 1s at 539.9 eV in H₂O (as given in Huang, J. Chem. Theory Comput., 20, 7990, 2024). A shift uses no measured value. The valence edge of amorphous HfO₂ is its bulk's, at the layer's middle in the clean stack, in each functional's own bands, and a crystal's includes spin–orbit coupling. Its distance from this cell's last filled level is our DFT code's, with r²SCAN's for PBEsol. A measurement from the Fermi level is higher by that level's height over the edge. An IAO charge is an atom's charge in our DFT code's intrinsic atomic orbitals, in HSE06, without the hole. Atoms keep their numbers in the clean stack. A depth counts from the plane that divides two layers, which an interface's own atoms can lie on either side of. Interface 1 is amorphous HfO₂ under amorphous SiO₂. Interface 2 is amorphous HfO₂ over amorphous SiO₂. Added atoms follow the last. A change is an atom's binding energy with the defect, less its own in the clean stack. Places in Å count from the defect's centre, with z across the layers. A size check is what a cell of twice the area, relaxed again, would add to a line's initial-state part, going by the potential at that atom in our DFT code's HSE06. The values don't include it.", "mean_lines_of_the_clean_stack": [{"line": "Hf 4f", "layer": "amorphous HfO₂", "inner_atoms": 22, "of_which_a_hole_counts_in_the_mean": 3, "shift_eV": "the zero", "Hf 4f binding energy from the valence edge of amorphous HfO₂, less that of gaseous HfF₄ from the vacuum, eV": {"HSE06": -11.5, "r²SCAN": -10.71, "PBEsol": -10.43}, "standard_deviation_of_their_initial_state_shifts_in_PBEsol_eV": 0.26, "slope_of_the_layer's_initial_state_shifts_along_z_in_PBEsol_eV_per_nm": -0.24, "part of the line that is screening by the other layers, in the continuum model, eV": 0.05}, {"line": "O 1s", "layer": "amorphous HfO₂", "inner_atoms": 38, "of_which_a_hole_counts_in_the_mean": 3, "shift_eV": "the zero", "O 1s binding energy from the valence edge of amorphous HfO₂, eV": {"HSE06": 527.54, "r²SCAN": 528.27, "PBEsol": 528.68}, "standard_deviation_of_their_initial_state_shifts_in_PBEsol_eV": 0.28, "slope_of_the_layer's_initial_state_shifts_along_z_in_PBEsol_eV_per_nm": -0.24, "part of the line that is screening by the other layers, in the continuum model, eV": 0.06}, {"line": "O 1s", "layer": "amorphous SiO₂", "inner_atoms": 34, "of_which_a_hole_counts_in_the_mean": 3, "shift_eV": {"HSE06": 1.75, "r²SCAN": 1.81, "PBEsol": 1.71}, "O 1s binding energy from the valence edge of amorphous HfO₂, eV": {"HSE06": 529.28, "r²SCAN": 530.08, "PBEsol": 530.39}, "standard_deviation_of_their_initial_state_shifts_in_PBEsol_eV": 0.18, "slope_of_the_layer's_initial_state_shifts_along_z_in_PBEsol_eV_per_nm": -0.17, "part of the line that is screening by the other layers, in the continuum model, eV": -0.1}], "the_same_atoms_in_the_clean_stack": [{"atom": "O119", "place": "4.3 Å into the amorphous HfO₂ from interface 1", "bonds_angstrom": {"Hf34": 2.0, "Hf18": 2.039, "Hf6": 2.175}, "bond_angles_degrees": [97, 109, 117], "iao_charge": -0.73, "O 1s shift, eV": {"HSE06": -0.49, "r²SCAN": -0.47, "PBEsol": -0.44}, "parts_of_PBEsol's_shift_eV": {"initial_state": -0.42, "final_state": -0.02}}, {"atom": "Hf23", "place": "1.2 Å into the amorphous HfO₂ from interface 1", "bonds_angstrom": {"O161": 1.95, "O77": 2.02, "O47": 2.04, "O193": 2.117, "O180": 2.202, "O83": 2.308}, "iao_charge": 1.61, "Hf 4f shift, eV": {"HSE06": 0.29, "r²SCAN": 0.28, "PBEsol": 0.25}, "parts_of_PBEsol's_shift_eV": {"initial_state": 0.1, "final_state": 0.15}}, {"atom": "O47", "place": "1.6 Å into the amorphous HfO₂ from interface 1", "bonds_angstrom": {"Hf23": 2.04, "Hf1": 2.064, "Hf19": 2.101}, "bond_angles_degrees": [107, 122, 130], "iao_charge": -0.76, "O 1s shift, eV": {"HSE06": 0.61, "r²SCAN": 0.61, "PBEsol": 0.55}, "parts_of_PBEsol's_shift_eV": {"initial_state": 0.38, "final_state": 0.17}}], "with_the_defect": [{"charge": "+1", "net_spin_moment_mu_B": 0, "Fermi levels at which our DFT code's HSE06 has it lowest of the charges that stayed at the defect, in eV over the valence edge of amorphous HfO₂ where that layer comes nearest, in a gap of 5.55 eV": [0.0, 3.94], "place": "4.6 Å into the amorphous HfO₂ from interface 1", "new_bonds_angstrom": {"O119–H226": 0.97}, "atoms_with_a_hole": [{"atom": "O119", "which": "bonded to the added H", "place": "4.4 Å into the amorphous HfO₂ from interface 1", "bonds_angstrom": {"H226": 0.971, "Hf34": 2.145, "Hf18": 2.186, "Hf6": 2.327}, "iao_charge": -0.72, "O 1s shift, eV": {"HSE06": 2.06, "r²SCAN": 2.05, "PBEsol": 1.89}, "parts_of_PBEsol's_shift_eV": {"initial_state": 1.22, "final_state": 0.67}, "change_eV": {"HSE06": 2.55, "r²SCAN": 2.52, "PBEsol": 2.33}, "parts_of_PBEsol's_change_eV": {"initial_state": 1.64, "final_state": 0.69}}, {"atom": "Hf23", "which": "3.5 Å from the defect's centre", "place": "1.2 Å into the amorphous HfO₂ from interface 1", "bonds_angstrom": {"O161": 1.939, "O47": 2.043, "O77": 2.049, "O193": 2.129, "O180": 2.214, "O83": 2.275}, "iao_charge": 1.62, "Hf 4f shift, eV": {"HSE06": 0.57, "r²SCAN": 0.55, "PBEsol": 0.5}, "parts_of_PBEsol's_shift_eV": {"initial_state": 0.34, "final_state": 0.16}, "change_eV": {"HSE06": 0.28, "r²SCAN": 0.27, "PBEsol": 0.25}, "parts_of_PBEsol's_change_eV": {"initial_state": 0.24, "final_state": 0.01}}, {"atom": "O47", "which": "4.2 Å from the defect's centre", "place": "1.6 Å into the amorphous HfO₂ from interface 1", "bonds_angstrom": {"Hf23": 2.043, "Hf1": 2.061, "Hf19": 2.11}, "bond_angles_degrees": [107, 123, 129], "iao_charge": -0.76, "O 1s shift, eV": {"HSE06": 0.79, "r²SCAN": 0.78, "PBEsol": 0.71}, "parts_of_PBEsol's_shift_eV": {"initial_state": 0.54, "final_state": 0.17}, "change_eV": {"HSE06": 0.19, "r²SCAN": 0.18, "PBEsol": 0.16}, "parts_of_PBEsol's_change_eV": {"initial_state": 0.17, "final_state": -0.01}}], "near_atoms_angstrom": {"H226": [0.0, 0.0, 0.0], "O119": [-0.9, -0.33, 0.18], "O189": [1.18, 1.49, -0.9], "O77": [-0.01, 1.31, 1.93], "O181": [0.01, -0.9, -2.19], "O193": [0.84, -1.48, 2.12], "Hf18": [-2.05, -0.75, -1.63], "O107": [-1.2, 2.46, -0.09], "Hf34": [-1.19, -1.77, 1.74], "Hf6": [-2.08, 1.31, 1.34], "O73": [-1.45, 1.07, -2.44], "Hf37": [0.54, 1.04, -2.8], "Hf33": [0.68, 2.91, 0.61], "O163": [1.95, -2.3, -0.59], "O171": [-3.28, 0.57, -0.29], "O69": [-0.26, -3.34, 0.47], "O98": [-2.83, -0.59, 1.97], "Hf23": [0.98, 0.24, 3.37], "O47": [2.99, 0.17, 3.01]}, "PBEsol's initial-state changes of the near atoms' lines, with no hole, eV": {"O119 1s": 1.64, "O189 1s": 0.28, "O77 1s": 0.24, "O181 1s": 0.21, "O193 1s": 0.23, "Hf18 4f": 0.35, "O107 1s": 0.19, "Hf34 4f": 0.41, "Hf6 4f": 0.25, "O73 1s": 0.17, "Hf37 4f": 0.19, "Hf33 4f": 0.16, "O163 1s": 0.14, "O171 1s": 0.19, "O69 1s": 0.08, "O98 1s": 0.32}}, {"charge": "−1", "net_spin_moment_mu_B": 0, "Fermi levels at which our DFT code's HSE06 has it lowest of the charges that stayed at the defect, in eV over the valence edge of amorphous HfO₂ where that layer comes nearest, in a gap of 5.55 eV": [3.95, 5.55], "place": "3.0 Å into the amorphous HfO₂ from interface 1", "new_bonds_angstrom": {"Hf1–H226": 2.04, "Hf23–H226": 1.93, "Hf33–H226": 2.47}, "atoms_with_a_hole": [{"atom": "O119", "which": "3.5 Å from the defect's centre", "place": "4.3 Å into the amorphous HfO₂ from interface 1", "bonds_angstrom": {"Hf34": 1.998, "Hf18": 2.037, "Hf6": 2.201}, "bond_angles_degrees": [96, 108, 117], "iao_charge": -0.73, "O 1s shift, eV": {"HSE06": -0.64, "r²SCAN": -0.61, "PBEsol": -0.57}, "parts_of_PBEsol's_shift_eV": {"initial_state": -0.56, "final_state": -0.01}, "change_eV": {"HSE06": -0.15, "r²SCAN": -0.14, "PBEsol": -0.13}, "parts_of_PBEsol's_change_eV": {"initial_state": -0.13, "final_state": 0.0}, "size_check_eV": -0.03}, {"atom": "Hf23", "which": "bonded to the added H", "place": "1.4 Å into the amorphous HfO₂ from interface 1", "bonds_angstrom": {"H226": 1.932, "O161": 1.956, "O77": 2.076, "O193": 2.095, "O47": 2.106, "O180": 2.295, "O83": 2.416}, "iao_charge": 1.49, "Hf 4f shift, eV": {"HSE06": -0.39, "r²SCAN": -0.35, "PBEsol": -0.33}, "parts_of_PBEsol's_shift_eV": {"initial_state": -0.37, "final_state": 0.04}, "change_eV": {"HSE06": -0.68, "r²SCAN": -0.63, "PBEsol": -0.59}, "parts_of_PBEsol's_change_eV": {"initial_state": -0.47, "final_state": -0.12}, "size_check_eV": -0.06}, {"atom": "O47", "which": "2.3 Å from the defect's centre", "place": "1.2 Å into the amorphous HfO₂ from interface 1", "bonds_angstrom": {"Hf19": 2.022, "Hf1": 2.062, "Hf23": 2.106}, "bond_angles_degrees": [103, 111, 131], "iao_charge": -0.73, "O 1s shift, eV": {"HSE06": -0.01, "r²SCAN": 0.0, "PBEsol": 0.01}, "parts_of_PBEsol's_shift_eV": {"initial_state": -0.1, "final_state": 0.11}, "change_eV": {"HSE06": -0.62, "r²SCAN": -0.6, "PBEsol": -0.54}, "parts_of_PBEsol's_change_eV": {"initial_state": -0.47, "final_state": -0.07}, "size_check_eV": -0.06}], "near_atoms_angstrom": {"H226": [0.0, 0.0, 0.0], "Hf23": [-0.91, -0.64, 1.58], "Hf1": [1.86, 0.67, 0.49], "O77": [-2.17, 0.51, 0.4], "O47": [1.19, -0.8, 1.76], "O215": [0.36, 2.26, 0.37], "O224": [1.75, 0.25, -1.53], "Hf33": [-1.29, 1.86, -0.99], "O193": [-1.11, -2.43, 0.52], "O189": [-0.78, 0.59, -2.58], "O161": [-0.74, 0.86, 2.84], "O219": [0.31, 2.75, -2.14], "O119": [-3.0, -1.3, -1.36], "O43": [3.33, -1.16, 0.29], "Hf7": [1.13, 1.26, -3.19], "O210": [2.66, 1.86, 1.83], "Hf19": [2.4, -2.42, 1.68]}, "PBEsol's initial-state changes of the near atoms' lines, with no hole, eV": {"Hf23 4f": -0.47, "Hf1 4f": -0.17, "O77 1s": -0.32, "O47 1s": -0.47, "O215 1s": -0.41, "O224 1s": -0.17, "Hf33 4f": -0.03, "O193 1s": -0.09, "O189 1s": -0.14, "O161 1s": -0.21, "O219 1s": -0.18, "O119 1s": -0.13, "O43 1s": -0.19, "Hf7 4f": -0.17, "O210 1s": -0.27, "Hf19 4f": -0.28}}], "agreement_of_the_functionals_on_the_changes": {"margin": 0.1, "all methods": {"on_each_atom's_sign": {"agree": 6, "disagree": 0}, "on_each_pair's_order": {"agree": 13, "disagree": 0, "too_close_to_tell": 2}}, "r²SCAN against HSE06": {"on_each_atom's_sign": {"agree": 6, "disagree": 0}, "on_each_pair's_order": {"agree": 13, "disagree": 0, "too_close_to_tell": 2}, "mean_difference": 0.005, "mean_absolute_difference_as_percent_of_the_mean_size": 2.9, "mean_absolute_difference_in_changes_between_atoms_as_percent_of_their_mean_size": 2.7}, "PBEsol against HSE06": {"on_each_atom's_sign": {"agree": 6, "disagree": 0}, "on_each_pair's_order": {"agree": 13, "disagree": 0, "too_close_to_tell": 2}, "mean_difference": -0.015, "mean_absolute_difference_as_percent_of_the_mean_size": 10.5, "mean_absolute_difference_in_changes_between_atoms_as_percent_of_their_mean_size": 10.1}}, "median minutes for one hole on 32 CPUs, with each functional starting from the last one's orbitals": {"PBEsol": 5.2, "r²SCAN": 5.4, "HSE06": 32.4}, "run_times": ["single points of the ground state in VASP, in PBEsol, then r²SCAN, then HSE06, 3 runs (225 to 226 atoms): 2,315 to 2,813 s each on 32 vCPUs (AMD EPYC, Intel Xeon).", "single points with a core hole in VASP, in PBEsol, then r²SCAN, then HSE06, 18 runs (225 to 226 atoms): 1,432 to 5,924 s each on 32 vCPUs (AMD EPYC, Intel Xeon)."]}